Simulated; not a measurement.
{"property": "core-level binding energies and their shifts (XPS)", "surface": "Si(100)-(2×1), with one F on each dimer atom", "species": "SiH3(NiPr2) ((diisopropylamino)silane), after a reaction on the surface. It is split into C6H16FNSi (with F from the slab, with no bond to the surface) and H (bonded to the surface's Si). Within the adsorbate 1 Si–H bond opened. Within the slab 1 Si–F bond opened.", "structure_from": "r²SCAN+rVV10 in our DFT code relaxed it, after a search with a learned potential. That search was for the whole adsorbate and met this product on the way, so other products may lie lower, and the barrier to it wasn't calculated. In that functional it lies at -1.26 eV from the clean slab and the free adsorbate.", "series": ["Core levels of the products of the adsorption of the monoaminosilanes on Si(100)-(2×1), with one F on each dimer atom, changing the amino group", "Core levels of the products of the adsorption of SiH3(NiPr2) on Si(100), changing how the surface is ended"], "slab": "The slab was cut from the bulk crystal, with 7 atomic layers and an H-capped back. The lowest 2 layers and their H are held. Here its cell has 57 Si, 33 H, 8 F, 6 C and N in all, on 1.18 nm², which makes 0.85 of the added species per nm².", "definition": "A binding energy is the energy that takes one electron out of that atom's core shell, with the other electrons relaxed and the nuclei held, as in the main line of an X-ray photoelectron spectrum (XPS). It counts from the clean face's vacuum level, with the substrate's own lines held where they are on the clean face, as spectra are aligned in practice. A measured spectrum counts from the sample's Fermi level, and so lies several eV lower, so it's the distances between the lines here, the substrate's included, that compare with one. A shift is this line less the other, so that a positive one is a higher binding energy. Its initial-state part is the change in the depth of the shell's Kohn–Sham level without a hole, and its final-state part is the rest, which is negative where the hole is better screened. Satellites, multiplets and vibrations are left out.", "method": "Plane-wave PAW DFT in VASP 6.6.1, in r²SCAN, HSE06 and PBEsol, all on that one structure, with a cutoff of 450 eV, real-space projectors, Gaussian smearing of 0.05 eV, a shifted 2×2 mesh, and the Coulomb kernel cut off across the vacuum. The PAW files are Si_GW, H, F, C and N_GW. Each energy is the difference of two self-consistent total energies, with and without the hole (ΔSCF). The hole is spherical and has no spin, and the rest of the core is frozen. The runs have no spin. The electron leaves the slab. Our own classical correction turns the thin slab, with a hole in every cell, into a thick solid with one hole. It treats the hole as a charge in a layered dielectric (after Komsa and Pasquarello, Phys. Rev. Lett. 110, 095505, 2013), whose permittivity is the slab's own answer to a field in r²SCAN. With a hole the bands' fillings are held, with few or no empty bands, so VASP's warnings of too few bands and of their order are expected. The energy is minimised until a step gains under 3 meV, or for at most 16 steps (twice, if those still gain over 30), in PBEsol from the ground state's orbitals, and then in each other functional from the last one's. That aims at the state which grows out of the ground state, though where the hole pulls an empty level down, electrons can drift into it. HSE06 took one point of that mesh, plus r²SCAN's change from there to the whole mesh. Charges are Bader's, from critic2, and count the hole's own. They're only a rough guide to a shift, since a hole makes its atom's basin swell, and the border between two atoms of one element moves easily. So a species' gain of Bader electrons overstates what the hole draws from the slab, most of all where its atom is bonded to the surface. A bond here is a distance within about 0.4 Å of the sum of two covalent radii. For H that is 0.3 Å, so a line's fragment may be named without an H that bridges to the surface.", "scale": "The calculation gives only differences, so each functional is made to match one measured line of each element, which no shift depends on: Si 2p3/2 at 107.1 eV in SiH4 gas (our estimate from the 107.3 eV that Ozaki et al., 2016 give for Si 2p, which we take for the doublet's centre); N 1s at 405.52 eV in NH3 gas (as given by Jana and Herbert, 2023); C 1s at 290.84 eV in CH4 gas (as given by Wang and Chong, 2025); F 1s at 694.31 eV in HF gas (as given by Beach, 1985).", "known_errors": "Our lab check was on bare and ended faces of Si, Ge, diamond and SiC, small organic molecules on Si and Ge, and bare III–V faces. r²SCAN missed 31 measured shifts between two lines of one element in one sample by 0.12 eV on average, or 25% of their mean size (HSE06 by 0.12 eV and PBEsol by 0.14 eV), and by 0.6 at most, and had the right sign in 24 of the 25 of 0.2 eV or more. It missed 6 distances between lines of unlike elements by 0.17 eV on average, or 0.06% (HSE06 by 0.16 eV and PBEsol by 0.24 eV), and by 0.3 at most. In a change of those from one species or surface to another it missed by 0.23 eV, or 25% of the changes' mean size. That met our own marks. It had no case like this one, with such a species on this sort of substrate, so these values' errors may be larger. On the molecules by which we chose the PAW files, r²SCAN's shifts differed on average from those of all-electron PySCF, whose whole core relaxes, by 0.18 eV for Si (7%; 6 molecules; 0.11 eV in the final-state part alone), 0.04 eV for N (1%; 8 molecules; 0.02 eV in the final-state part alone), 0.05 eV for C (1%; 10 molecules; 0.03 eV in the final-state part alone) and 0.03 eV for F (3%; 8 molecules; 0.01 eV in the final-state part alone). In tests on a few insulators and semiconductors, a line moved by 0.03 eV on average and 0.16 at most with the holes twice as far apart, at the same coverage (21 holes, in PBEsol); by 0.03 eV on average and 0.10 at most with a thicker slab (9 holes, in PBEsol); by 0.01 eV on average and 0.08 at most with a finer k-mesh (15 holes, in PBEsol); by 0.03 eV on average and 0.13 at most with a cutoff of 600 eV and exact projectors (9 holes, in r²SCAN). No shift of a surface species from a free molecule was checked against measurements, and such a one also has the error of the face's vacuum level. The lines are for this coverage, and include the field of the species in the other cells. In three PBEsol tests outside metals, a quarter of the coverage moved a line by 0.14 to 0.37 eV, or 14 to 27% of the species' change to the vacuum level. A line also depends on its structure: bonds 0.02 Å shorter moved one molecule's Hf 4f by 0.22 eV.", "substrate": {"about": "Its own lines are of a hole on one atom near the clean slab's middle, which is only 6 Å under its outermost atoms, moved by their initial-state shifts to the mean of that element's atoms there.", "binding_energy_eV": {"Si 2p3/2": {"r²SCAN": 105.54, "HSE06": 105.72, "PBEsol": 105.63}}, "standard_deviation_of_those_atoms'_levels_in_r²SCAN_eV": {"Si": 0.11}, "electronic_permittivity_in_the_slab's_middle_in_r²SCAN": 11.2, "change_of_the_vacuum_level_from_the_clean_face's_in_r²SCAN_eV": -0.92}, "lines": [{"line": "Si 2p3/2", "atom": "Si1", "which_is": "Si in C6H16NSi, bonded to 2 H and N, and to F of the surface", "atoms_like_it_with_itself": 1, "bond_lengths_ang": {"H": [1.47, 1.47], "N": [1.7], "surface F": [1.63]}, "height_over_the_clean_face's_outermost_heavy_atom_ang": 1.6, "binding_energy_eV": {"r²SCAN": 107.1, "HSE06": 107.18, "PBEsol": 106.95}, "shifts": [{"from": "the substrate's own line", "eV": {"r²SCAN": 1.56, "HSE06": 1.46, "PBEsol": 1.31}, "initial-state_part_in_r²SCAN_eV": -0.64, "final-state_part_in_r²SCAN_eV": 2.2}, {"from": "free SiH3(NiPr2)'s Si bonded to 3 H and N", "eV": {"r²SCAN": 0.69, "HSE06": 0.74, "PBEsol": 0.57}, "initial-state_part_in_r²SCAN_eV": 1.66, "final-state_part_in_r²SCAN_eV": -0.97}], "in_r²SCAN": {"bader_charge_without_and_with_the_hole_e": [2.9, 2.5], "species'_gain_of_bader_electrons_with_the_hole": 0.17, "correction_for_the_hole's_images_already_included_eV": 3.28}}, {"line": "N 1s", "atom": "N2", "which_is": "N in C6H16NSi, bonded to 2 C and Si", "atoms_like_it_with_itself": 1, "bond_lengths_ang": {"C": [1.48, 1.48], "Si": [1.7]}, "height_over_the_clean_face's_outermost_heavy_atom_ang": 2.5, "binding_energy_eV": {"r²SCAN": 403.77, "HSE06": 403.82, "PBEsol": 403.9}, "shifts": [{"from": "free SiH3(NiPr2)'s N bonded to 2 C and Si", "eV": {"r²SCAN": 0.14, "HSE06": 0.16, "PBEsol": 0.1}, "initial-state_part_in_r²SCAN_eV": 1.2, "final-state_part_in_r²SCAN_eV": -1.06}], "in_r²SCAN": {"bader_charge_without_and_with_the_hole_e": [-1.56, -1.33], "species'_gain_of_bader_electrons_with_the_hole": 0.09, "correction_for_the_hole's_images_already_included_eV": 3.4}}, {"line": "C 1s", "atom": "C3", "which_is": "C in C6H16NSi, bonded to H, N and 2 C", "atoms_like_it_with_itself": 2, "bond_lengths_ang": {"H": [1.09], "N": [1.48], "C": [1.53, 1.53]}, "height_over_the_clean_face's_outermost_heavy_atom_ang": 2.8, "binding_energy_eV": {"r²SCAN": 291.31, "HSE06": 291.38, "PBEsol": 291.33}, "shifts": [{"from": "free SiH3(NiPr2)'s C bonded to H, N and 2 C", "eV": {"r²SCAN": -0.05, "HSE06": -0.03, "PBEsol": -0.09}, "initial-state_part_in_r²SCAN_eV": 0.96, "final-state_part_in_r²SCAN_eV": -1.01}], "in_r²SCAN": {"bader_charge_without_and_with_the_hole_e": [0.42, -0.7], "species'_gain_of_bader_electrons_with_the_hole": 0.07, "correction_for_the_hole's_images_already_included_eV": 3.43}}, {"line": "C 1s", "atom": "C4", "which_is": "C in C6H16NSi, bonded to 3 H and C", "atoms_like_it_with_itself": 4, "bond_lengths_ang": {"H": [1.09, 1.09, 1.09], "C": [1.53]}, "height_over_the_clean_face's_outermost_heavy_atom_ang": 2.2, "binding_energy_eV": {"r²SCAN": 290.09, "HSE06": 290.13, "PBEsol": 290.08}, "shifts": [{"from": "free SiH3(NiPr2)'s C bonded to 3 H and C", "eV": {"r²SCAN": -0.22, "HSE06": -0.18, "PBEsol": -0.25}, "initial-state_part_in_r²SCAN_eV": 0.9, "final-state_part_in_r²SCAN_eV": -1.12}], "in_r²SCAN": {"bader_charge_without_and_with_the_hole_e": [0.05, -1.13], "species'_gain_of_bader_electrons_with_the_hole": 0.06, "range_of_the_like_atoms'_initial-state_shifts_from_this_one_eV": [-0.04, 0.07], "correction_for_the_hole's_images_already_included_eV": 3.35}}, {"line": "F 1s", "atom": "F5", "which_is": "surface F bonded to Si of the species", "atoms_like_it_with_itself": 1, "bond_lengths_ang": {"species Si": [1.63]}, "height_over_the_clean_face's_outermost_heavy_atom_ang": 0.0, "binding_energy_eV": {"r²SCAN": 691.44, "HSE06": 691.39, "PBEsol": 691.3}, "in_r²SCAN": {"bader_charge_without_and_with_the_hole_e": [-0.88, -0.06], "correction_for_the_hole's_images_already_included_eV": 3.06}}, {"line": "Si 2p3/2", "atom": "Si6", "which_is": "surface Si bonded to H and 3 Si", "atoms_like_it_with_itself": 1, "bond_lengths_ang": {"H": [1.48], "Si": [2.35, 2.35, 2.41]}, "height_over_the_clean_face's_outermost_heavy_atom_ang": -1.5, "doubt": "Its energy was slow to settle, probably as electrons drifted into a level that the hole pulls down. So every functional's value may include some or all of that transfer, and a measured line may be split, or lie higher. ", "binding_energy_eV": {"r²SCAN": 105.68, "HSE06": 105.87, "PBEsol": 105.72}, "shifts": [{"from": "the substrate's own line", "eV": {"r²SCAN": 0.14, "HSE06": 0.15, "PBEsol": 0.08}, "initial-state_part_in_r²SCAN_eV": -0.19, "final-state_part_in_r²SCAN_eV": 0.33}], "in_r²SCAN": {"bader_charge_without_and_with_the_hole_e": [0.81, -0.7], "correction_for_the_hole's_images_already_included_eV": 2.69}}], "agreement_of_the_functionals": {"shifts_whose_sign_they_agree_on": 3, "shifts_whose_sign_they_disagree_on": 0, "other_shifts_within_0.1_eV_of_zero_in_one_or_more": 3, "their_mean_span": "0.12 eV, or 25% of the shifts' mean size"}, "clean_face's_top_atoms'_binding_energies_in_r²SCAN_eV": ["F bonded to Si, 0.0 Å deep: 691.65", "Si bonded to F and 3 Si, 1.5 Å deep: 106.64", "Si bonded to 4 Si, 2.7 Å deep: 105.44"], "structure": {"about": "In Å, with z along the outward normal. The atoms with lines are numbered, and the rest of the species and the slab's nearest atoms follow.", "cell_ang": [[10.872, 0.0, 0.0], [0.0, 10.872, 0.0], [0.0, 0.0, 26.0]], "atoms": ["Si1 0.00 0.00 0.00", "N2 0.34 -1.37 0.94", "C3 1.75 -1.75 1.18", "C4 -1.83 -2.55 0.62", "F5 -0.13 -0.31 -1.60", "Si6 0.33 -3.52 -3.08", "H 1.12 0.94 0.12", "H -1.31 0.57 0.37", "C 2.15 -3.01 0.41", "C 2.09 -1.87 2.66", "C -0.69 -2.21 1.57", "C -1.25 -1.56 2.84", "H 1.53 -3.87 0.69", "H 2.03 -2.85 -0.66", "H 3.19 -3.27 0.60", "H 2.35 -0.93 0.78", "H 1.55 -2.69 3.14", "H 1.86 -0.95 3.19", "H 3.16 -2.08 2.78", "H -0.21 -3.15 1.85", "H -1.78 -0.64 2.59", "H -0.46 -1.31 3.55", "H -1.96 -2.23 3.34", "H -1.47 -3.08 -0.26", "H -2.57 -3.18 1.11", "H -2.35 -1.65 0.28", "H -0.05 -3.18 -1.69", "Si 1.26 -1.72 -4.27", "Si -1.45 -4.43 -4.31", "Si 2.04 -5.23 -3.09", "F 2.78 -0.40 -1.57", "F -3.10 -0.18 -1.56", "F -0.30 2.63 -1.56", "F 2.44 -5.64 -1.60", "F 5.17 -2.89 -1.59", "F -2.75 -5.82 -1.59", "Si -1.57 1.11 -4.26", "Si 3.08 -0.80 -3.10", "Si 2.56 -3.00 -5.76", "Si -0.17 -5.74 -5.78"]}, "run_times": ["the ground state of a slab in VASP, in PBEsol and then r²SCAN, with its answer to a field (105 atoms): 630 s on 16 vCPUs (AMD EPYC).", "the ground state of a slab in VASP, in PBEsol and then r²SCAN and then HSE06 (105 atoms): 679 s on 16 vCPUs (AMD EPYC).", "a core hole of a slab in VASP, in PBEsol and then r²SCAN, 6 runs (105 atoms): 255 to 442 s each on 16 vCPUs (AMD EPYC, Intel Xeon).", "a core hole of a slab in VASP, in PBEsol and then r²SCAN and then HSE06, 6 runs (105 atoms): 402 to 638 s each on 16 vCPUs (AMD EPYC, Intel Xeon)."]}